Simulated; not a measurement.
{"material": "Al₀.₃₁₂₅Ga₀.₆₈₇₅N/In₀.₀₆₂₅Al₀.₉₃₇₅N on GaN(0001)", "family": "junctions of wurtzite nitrides and oxides", "design": {"substrate": "GaN", "face": "0001", "first": "Al0.3125Ga0.6875N", "second": "In0.0625Al0.9375N"}, "junction": "Al₀.₃₁₂₅Ga₀.₆₈₇₅N/In₀.₀₆₂₅Al₀.₉₃₇₅N on GaN(0001)", "substrate": "GaN", "face": "0001", "method": "VASP. Each layer is strained to the substrate's lattice and relaxed in r²SCAN+rVV10. Its band edges are HSE06's, plus the shift that spin–orbit coupling gives the valence edge in r²SCAN. A superlattice of the two, relaxed in r²SCAN, lines them up. An alloy's conduction edge is the centre of its lowest unfolded valley.", "check_against_measurements": {"summary": "Against ten measured wurtzite junctions, all with GaN or ZnO as one side, changes in the barrier for holes were worse than predicting none. That comes from ScAlN on GaN, which missed a second-hand value (Jin et al., 2020, as quoted by Lonergan et al., 2026) by 0.79 eV. Our DFT code gives the same barrier within 0.01, and the cause is unchecked. Scandium was left out of these rules after that was seen. The other nine missed by 0.07 on average, where their measured barriers average only 0.11 and none is over 0.25, so they miss the bar too. Of four barriers for electrons, two came out at about half the measured value, and one at over twice it. Larger barriers are unchecked, and the gaps weren't scored.", "properties": {"barrier for electrons": {"bar": "missed, with only four measured junctions against the six needed, which were 0.18 eV off on barriers that average 0.33", "least_change_taken_as_resolved": "0.35 eV"}, "barrier for holes": {"bar": "missed, with an error in a change of 0.25 eV, or 0.09 without one junction with scandium, where predicting no change has 0.17 and the bar is half of that", "least_change_taken_as_resolved": "0.35 eV"}}, "failed": {"barrier for holes, counting one junction with scandium, which was then left out of the family": "an error in a change of 0.25 eV, against a bar of 0.09 and 0.17 for predicting no change"}}, "limits": "The atoms are at rest and the interfaces abrupt. Each layer is taken as coherent and uniform, whether or not it could be grown so. This method's gaps are mostly too small, by up to about 0.3 eV in cubic III–V compounds, 0.5 in cubic II–VI ones and 0.9 in ZnO, so it can close a narrow gap that is really open. On this polar face the layers' polarisation gives them fields. The barriers are the steps at the interfaces, without those. An alloy's small cell can split its top valence bands without any strain, which lifts its valence edge. The small cell also mixes the valleys, so the conduction edge can lie 0.3 eV above the cell's lowest level, and is then uncertain by about 0.1. The line-up is the mean over two cuts of the alloy's cell, of which the first is shown.", "definition": "A barrier is the step in energy that a carrier meets in passing from the first layer into the second, as the mean of the superlattice's two interfaces. For electrons it is the second layer's conduction edge less the first's, and for holes the first layer's valence edge less the second's.", "barriers_eV": {"HSE06": {"electrons": 0.614, "holes": 0.307}, "HSE06 with spin–orbit coupling": {"electrons": 0.614, "holes": 0.308}}, "alignment_as_calculated": "of type I, with both carriers in the first layer, though its smaller barrier is near enough to zero for the method's error to change the type", "fields_along_0001_in_the_superlattices_layers_MV_per_cm": [-3.3, 3.3], "first_layer": {"material": "Al0.3125Ga0.6875N", "cell": "one special quasirandom structure of 32 atoms", "unstrained_a_by_Vegards_law_A": 3.157, "mean_strain_in_plane_percent": 0.79, "strain_along_growth_axis_percent": -0.25, "mean_tensile_stress_in_plane_GPa": 3.8, "mean_bond_lengths_A": {"Al–N": 1.904, "Ga–N": 1.953}, "band_gap_eV": {"HSE06": 3.796, "HSE06 with spin–orbit coupling": 3.795}, "HSE06_valleys_above_conduction_edge_eV": {"Γ": [0.0], "U": [1.82, 1.82, 1.81], "K": [2.54], "M": [2.58, 2.58, 2.59]}, "r2SCAN_splitting_of_top_two_valence_bands_by_strain_and_the_cells_low_symmetry_eV": 0.028, "structure_before_relaxing": {"cell_A": [[6.364, 0.0, 0.0], [-3.182, 5.511, 0.0], [0.0, 0.0, 10.182]], "symbols": ["Al", "N", "Ga", "N", "Al", "N", "Ga", "N", "Al", "N", "Ga", "N", "Ga", "N", "Ga", "N", "Ga", "N", "Al", "N", "Ga", "N", "Ga", "N", "Al", "N", "Ga", "N", "Ga", "N", "Ga", "N"], "positions_A": [[0.0, 1.837, 1.273], [0.0, 1.837, 3.182], [1.591, 0.919, 3.818], [1.591, 0.919, 0.636], [0.0, 1.837, 6.364], [0.0, 1.837, 8.273], [1.591, 0.919, 8.909], [1.591, 0.919, 5.727], [-1.591, 4.593, 1.273], [-1.591, 4.593, 3.182], [0.0, 3.674, 3.818], [0.0, 3.674, 0.636], [-1.591, 4.593, 6.364], [-1.591, 4.593, 8.273], [0.0, 3.674, 8.909], [0.0, 3.674, 5.727], [3.182, 1.837, 1.273], [3.182, 1.837, 3.182], [4.773, 0.919, 3.818], [4.773, 0.919, 0.636], [3.182, 1.837, 6.364], [3.182, 1.837, 8.273], [4.773, 0.919, 8.909], [4.773, 0.919, 5.727], [1.591, 4.593, 1.273], [1.591, 4.593, 3.182], [3.182, 3.674, 3.818], [3.182, 3.674, 0.636], [1.591, 4.593, 6.364], [1.591, 4.593, 8.273], [3.182, 3.674, 8.909], [3.182, 3.674, 5.727]]}, "structure_after_relaxing": {"cell_A": [[6.364, 0.0, 0.0], [-3.182, 5.511, 0.0], [0.0, 0.0, 10.204]], "symbols": ["Al", "N", "Ga", "N", "Al", "N", "Ga", "N", "Al", "N", "Ga", "N", "Ga", "N", "Ga", "N", "Ga", "N", "Al", "N", "Ga", "N", "Ga", "N", "Al", "N", "Ga", "N", "Ga", "N", "Ga", "N"], "positions_A": [[-0.003, 1.836, 1.273], [-0.037, 1.817, 3.164], [1.582, 0.918, 3.806], [1.553, 0.902, 0.685], [-0.005, 1.835, 6.351], [-0.003, 1.839, 8.25], [1.581, 0.923, 8.928], [1.556, 0.937, 5.763], [-1.589, 4.593, 1.259], [-1.589, 4.595, 3.149], [-0.0, 3.672, 3.796], [0.002, 3.67, 0.707], [-1.587, 4.592, 6.366], [-1.588, 4.591, 8.317], [0.002, 3.665, 8.939], [0.001, 3.634, 5.753], [3.185, 1.833, 1.273], [3.216, 1.814, 3.225], [4.781, 0.917, 3.802], [4.812, 0.899, 0.68], [3.189, 1.832, 6.354], [3.184, 1.836, 8.313], [4.782, 0.921, 8.93], [4.812, 0.937, 5.706], [1.589, 4.596, 1.271], [1.587, 4.636, 3.169], [3.181, 3.681, 3.795], [3.179, 3.713, 0.695], [1.589, 4.599, 6.356], [1.588, 4.593, 8.307], [3.18, 3.676, 8.939], [3.183, 3.677, 5.742]]}}, "second_layer": {"material": "In0.0625Al0.9375N", "cell": "one special quasirandom structure of 32 atoms", "unstrained_a_by_Vegards_law_A": 3.129, "mean_strain_in_plane_percent": 1.69, "strain_along_growth_axis_percent": -0.89, "mean_tensile_stress_in_plane_GPa": 7.5, "mean_bond_lengths_A": {"Al–N": 1.911, "In–N": 2.098}, "band_gap_eV": {"HSE06": 4.718, "HSE06 with spin–orbit coupling": 4.718}, "HSE06_valleys_above_conduction_edge_eV": {"Γ": [0.0], "U": [1.27, 1.27, 1.27], "K": [1.58], "M": [1.94, 1.94, 1.94]}, "r2SCAN_splitting_of_top_two_valence_bands_by_strain_and_the_cells_low_symmetry_eV": 0.14, "structure_before_relaxing": {"cell_A": [[6.364, 0.0, 0.0], [-3.182, 5.511, 0.0], [0.0, 0.0, 9.933]], "symbols": ["In", "N", "Al", "N", "Al", "N", "Al", "N", "Al", "N", "Al", "N", "Al", "N", "Al", "N", "Al", "N", "Al", "N", "Al", "N", "Al", "N", "Al", "N", "Al", "N", "Al", "N", "Al", "N"], "positions_A": [[0.0, 1.837, 1.242], [0.0, 1.837, 3.104], [1.591, 0.919, 3.725], [1.591, 0.919, 0.621], [0.0, 1.837, 6.208], [0.0, 1.837, 8.071], [1.591, 0.919, 8.692], [1.591, 0.919, 5.588], [-1.591, 4.593, 1.242], [-1.591, 4.593, 3.104], [0.0, 3.674, 3.725], [0.0, 3.674, 0.621], [-1.591, 4.593, 6.208], [-1.591, 4.593, 8.071], [0.0, 3.674, 8.692], [0.0, 3.674, 5.588], [3.182, 1.837, 1.242], [3.182, 1.837, 3.104], [4.773, 0.919, 3.725], [4.773, 0.919, 0.621], [3.182, 1.837, 6.208], [3.182, 1.837, 8.071], [4.773, 0.919, 8.692], [4.773, 0.919, 5.588], [1.591, 4.593, 1.242], [1.591, 4.593, 3.104], [3.182, 3.674, 3.725], [3.182, 3.674, 0.621], [1.591, 4.593, 6.208], [1.591, 4.593, 8.071], [3.182, 3.674, 8.692], [3.182, 3.674, 5.588]]}, "structure_after_relaxing": {"cell_A": [[6.364, 0.0, 0.0], [-3.182, 5.511, 0.0], [0.0, 0.0, 9.945]], "symbols": ["In", "N", "Al", "N", "Al", "N", "Al", "N", "Al", "N", "Al", "N", "Al", "N", "Al", "N", "Al", "N", "Al", "N", "Al", "N", "Al", "N", "Al", "N", "Al", "N", "Al", "N", "Al", "N"], "positions_A": [[-0.0, 1.837, 1.216], [-0.0, 1.837, 3.35], [1.608, 0.909, 3.757], [1.719, 0.845, 0.572], [-0.0, 1.837, 6.182], [-0.0, 1.837, 8.109], [1.61, 0.907, 8.631], [1.604, 0.911, 5.653], [-1.579, 4.6, 1.208], [-1.586, 4.596, 3.134], [-0.0, 3.694, 3.757], [0.0, 3.822, 0.572], [-1.6, 4.588, 6.194], [-1.604, 4.585, 8.084], [0.0, 3.697, 8.631], [-0.0, 3.689, 5.653], [3.182, 1.823, 1.208], [3.182, 1.831, 3.134], [4.756, 0.909, 3.757], [4.645, 0.845, 0.572], [3.182, 1.847, 6.194], [3.182, 1.853, 8.084], [4.754, 0.907, 8.631], [4.76, 0.911, 5.653], [1.579, 4.6, 1.208], [1.586, 4.596, 3.134], [3.182, 3.674, 3.692], [3.182, 3.674, 0.655], [1.6, 4.588, 6.194], [1.604, 4.585, 8.084], [3.182, 3.674, 8.674], [3.182, 3.674, 5.6]]}}, "superlattice_before_relaxing": {"cell_A": [[6.364, 0.0, 0.0], [-3.182, 5.511, 0.0], [0.0, 0.0, 30.224]], "symbols": ["Al", "N", "Ga", "N", "Al", "N", "Ga", "N", "Al", "N", "Ga", "N", "Ga", "N", "Ga", "N", "Ga", "N", "Al", "N", "Ga", "N", "Ga", "N", "Al", "N", "Ga", "N", "Ga", "N", "Ga", "N", "Al", "N", "Ga", "N", "Al", "N", "Ga", "N", "Ga", "N", "Al", "N", "Al", "N", "Ga", "N", "In", "N", "Al", "N", "Al", "N", "Al", "N", "Al", "N", "Al", "N", "Al", "N", "Al", "N", "Al", "N", "Al", "N", "Al", "N", "Al", "N", "Al", "N", "Al", "N", "Al", "N", "Al", "N", "In", "N", "Al", "N", "Al", "N", "Al", "N", "Al", "N", "Al", "N", "Al", "N", "Al", "N"], "positions_A": [[-0.003, 1.836, 1.273], [-0.037, 1.817, 3.164], [1.582, 0.918, 3.806], [1.553, 0.902, 0.685], [-0.005, 1.835, 6.351], [-0.003, 1.839, 8.25], [1.581, 0.923, 8.928], [1.556, 0.937, 5.763], [-1.589, 4.593, 1.259], [-1.589, 4.595, 3.149], [-0.0, 3.672, 3.796], [0.002, 3.67, 0.707], [-1.587, 4.592, 6.366], [-1.588, 4.591, 8.317], [0.002, 3.665, 8.939], [0.001, 3.634, 5.753], [3.185, 1.833, 1.273], [3.216, 1.814, 3.225], [4.781, 0.917, 3.802], [4.812, 0.899, 0.68], [3.189, 1.832, 6.354], [3.184, 1.836, 8.313], [4.782, 0.921, 8.93], [4.812, 0.937, 5.706], [1.589, 4.596, 1.271], [1.587, 4.636, 3.169], [3.181, 3.681, 3.795], [3.179, 3.713, 0.695], [1.589, 4.599, 6.356], [1.588, 4.593, 8.307], [3.18, 3.676, 8.939], [3.183, 3.677, 5.742], [-0.003, 1.836, 11.477], [-0.037, 1.817, 13.369], [1.582, 0.918, 14.011], [1.553, 0.902, 10.889], [-1.589, 4.593, 11.464], [-1.589, 4.595, 13.353], [-0.0, 3.672, 14.0], [0.002, 3.67, 10.911], [3.185, 1.833, 11.477], [3.216, 1.814, 13.429], [4.781, 0.917, 14.006], [4.812, 0.899, 10.884], [1.589, 4.596, 11.475], [1.587, 4.636, 13.373], [3.181, 3.681, 13.999], [3.179, 3.713, 10.899], [-0.0, 1.837, 16.523], [-0.0, 1.837, 18.656], [1.608, 0.909, 19.063], [1.719, 0.845, 15.878], [-0.0, 1.837, 21.488], [-0.0, 1.837, 23.415], [1.61, 0.907, 23.937], [1.604, 0.911, 20.959], [-1.579, 4.6, 16.514], [-1.586, 4.596, 18.441], [-0.0, 3.694, 19.063], [-0.0, 3.822, 15.878], [-1.6, 4.588, 21.5], [-1.604, 4.585, 23.39], [-0.0, 3.697, 23.937], [-0.0, 3.689, 20.959], [3.182, 1.823, 16.514], [3.182, 1.831, 18.441], [4.756, 0.909, 19.063], [4.645, 0.845, 15.878], [3.182, 1.847, 21.5], [3.182, 1.853, 23.39], [4.754, 0.907, 23.937], [4.76, 0.911, 20.959], [1.579, 4.6, 16.514], [1.586, 4.596, 18.441], [3.182, 3.674, 18.998], [3.182, 3.674, 15.961], [1.6, 4.588, 21.5], [1.604, 4.585, 23.39], [3.182, 3.674, 23.98], [3.182, 3.674, 20.906], [-0.0, 1.837, 26.468], [-0.0, 1.837, 28.601], [1.608, 0.909, 29.008], [1.719, 0.845, 25.823], [-1.579, 4.6, 26.459], [-1.586, 4.596, 28.386], [-0.0, 3.694, 29.008], [-0.0, 3.822, 25.823], [3.182, 1.823, 26.459], [3.182, 1.831, 28.386], [4.756, 0.909, 29.008], [4.645, 0.845, 25.823], [1.579, 4.6, 26.459], [1.586, 4.596, 28.386], [3.182, 3.674, 28.943], [3.182, 3.674, 25.906]]}, "superlattice_after_relaxing": {"cell_A": [[6.364, 0.0, 0.0], [-3.182, 5.511, 0.0], [0.0, 0.0, 30.224]], "symbols": ["Al", "N", "Ga", "N", "Al", "N", "Ga", "N", "Al", "N", "Ga", "N", "Ga", "N", "Ga", "N", "Ga", "N", "Al", "N", "Ga", "N", "Ga", "N", "Al", "N", "Ga", "N", "Ga", "N", "Ga", "N", "Al", "N", "Ga", "N", "Al", "N", "Ga", "N", "Ga", "N", "Al", "N", "Al", "N", "Ga", "N", "In", "N", "Al", "N", "Al", "N", "Al", "N", "Al", "N", "Al", "N", "Al", "N", "Al", "N", "Al", "N", "Al", "N", "Al", "N", "Al", "N", "Al", "N", "Al", "N", "Al", "N", "Al", "N", "In", "N", "Al", "N", "Al", "N", "Al", "N", "Al", "N", "Al", "N", "Al", "N", "Al", "N"], "positions_A": [[-0.003, 1.833, 1.23], [-0.037, 1.814, 3.138], [1.578, 0.917, 3.784], [1.571, 0.89, 0.685], [-0.005, 1.835, 6.331], [-0.003, 1.839, 8.234], [1.58, 0.925, 8.907], [1.554, 0.937, 5.749], [-1.592, 4.589, 1.257], [-1.593, 4.59, 3.146], [-0.0, 3.665, 3.771], [0.002, 3.688, 0.702], [-1.584, 4.593, 6.345], [-1.586, 4.593, 8.302], [0.002, 3.665, 8.918], [0.001, 3.631, 5.738], [3.185, 1.836, 1.273], [3.216, 1.816, 3.225], [4.785, 0.915, 3.78], [4.793, 0.887, 0.678], [3.189, 1.83, 6.33], [3.184, 1.834, 8.297], [4.782, 0.923, 8.909], [4.814, 0.937, 5.69], [1.592, 4.592, 1.266], [1.592, 4.631, 3.165], [3.181, 3.679, 3.788], [3.18, 3.713, 0.655], [1.587, 4.599, 6.332], [1.585, 4.596, 8.291], [3.179, 3.677, 8.906], [3.184, 3.677, 5.738], [-0.003, 1.838, 11.472], [-0.037, 1.818, 13.387], [1.605, 0.904, 13.973], [1.55, 0.906, 10.878], [-1.595, 4.592, 11.431], [-1.601, 4.589, 13.319], [-0.001, 3.7, 13.962], [0.002, 3.669, 10.899], [3.184, 1.844, 11.445], [3.216, 1.828, 13.396], [4.757, 0.904, 13.969], [4.813, 0.903, 10.873], [1.594, 4.595, 11.441], [1.598, 4.631, 13.338], [3.179, 3.682, 13.999], [3.179, 3.717, 10.866], [-0.009, 1.835, 16.543], [-0.0, 1.837, 18.67], [1.61, 0.91, 19.081], [1.716, 0.842, 15.918], [0.001, 1.837, 21.511], [0.001, 1.837, 23.43], [1.611, 0.907, 23.961], [1.605, 0.913, 20.97], [-1.581, 4.598, 16.545], [-1.585, 4.595, 18.46], [0.002, 3.694, 19.083], [-0.002, 3.825, 15.911], [-1.599, 4.589, 21.519], [-1.604, 4.586, 23.403], [0.0, 3.697, 23.958], [0.001, 3.689, 20.972], [3.188, 1.82, 16.528], [3.187, 1.83, 18.45], [4.758, 0.91, 19.087], [4.645, 0.841, 15.858], [3.182, 1.847, 21.521], [3.182, 1.853, 23.404], [4.754, 0.908, 23.96], [4.761, 0.912, 20.974], [1.579, 4.606, 16.533], [1.586, 4.6, 18.453], [3.182, 3.674, 19.018], [3.181, 3.677, 15.995], [1.6, 4.589, 21.521], [1.605, 4.586, 23.404], [3.182, 3.674, 24.001], [3.182, 3.674, 20.92], [0.0, 1.839, 26.489], [0.0, 1.84, 28.612], [1.606, 0.908, 29.025], [1.72, 0.844, 25.84], [-1.578, 4.599, 26.481], [-1.586, 4.593, 28.4], [0.001, 3.694, 29.032], [-0.0, 3.823, 25.836], [3.182, 1.824, 26.482], [3.182, 1.833, 28.403], [4.758, 0.906, 29.021], [4.645, 0.845, 25.839], [1.578, 4.599, 26.478], [1.586, 4.593, 28.396], [3.181, 3.677, 28.969], [3.182, 3.674, 25.919]]}, "run_times": ["r²SCAN+rVV10 relaxation of a strained layer in VASP, 2 runs (32 atoms): 610 to 1,321 s each on 16 vCPUs (AMD EPYC, Intel Xeon).", "r²SCAN and HSE06 levels of a strained layer in VASP, 2 runs (32 atoms): 940 to 1,461 s each on 16 vCPUs (AMD EPYC).", "r²SCAN levels of a strained layer, without and with spin–orbit coupling, in VASP, 2 runs (32 atoms): 455 to 474 s each on 16 vCPUs (AMD EPYC).", "r²SCAN relaxation of the superlattice in VASP, 2 runs (96 atoms): 941 to 2,623 s each on 60 vCPUs (AMD EPYC)."]}